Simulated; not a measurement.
{"formula": "C4H8N12O6", "space_group": "P2_1/c", "property": "effective masses", "method": {"name": "r²SCAN+rVV10 without spin–orbit coupling or phonons, as the bare bands' conductivity masses, averaged over each edge's carriers at 300 K", "program": "The DFT code and BoltzTraP2 26.3.1", "known_error": "We have no test on crystals of molecules or on bands as narrow as its electrons', whose masses depend strongly on the functional, and whose real carriers often hop as small polarons."}, "notes": ["A carrier's mass is the harmonic mean over directions.", "The distance to the next band is the least at one k-point, among the states within 0.1 eV of the edge.", "The remaining notes are on the crystal's structure and ground state.", "In a crystal of molecules, the gap in r²SCAN+rVV10 was typically 35 to 45% narrower than by G₀W₀ in our tests."], "structure": {"cell": {"a": 7.219, "b": 8.819, "c": 9.967, "beta": 118.04}, "sites": [["C", "4e", 0.0212, 0.213, 0.4661], ["C", "4e", 0.2187, 0.1752, 0.8766], ["H", "4e", 0.0839, 0.6992, 0.9854], ["H", "4e", 0.3068, 0.1049, 0.3329], ["H", "4e", 0.2938, 0.5416, 0.3606], ["H", "4e", 0.4134, 0.0928, 0.797], ["O", "4e", 0.2848, 0.7469, 0.8798], ["O", "4e", 0.3936, 0.5698, 0.7805], ["O", "4e", 0.4886, 0.2017, 0.1989], ["N", "4e", 0.0542, 0.0029, 0.9665], ["N", "4e", 0.0855, 0.1477, 0.937], ["N", "4e", 0.1028, 0.1048, 0.4242], ["N", "4e", 0.2236, 0.1735, 0.3684], ["N", "4e", 0.3139, 0.4303, 0.3408], ["N", "4e", 0.3965, 0.7053, 0.8212]], "relaxed_in": "r²SCAN+rVV10", "starting_structure": "a measured one from the Crystallography Open Database"}, "values": {"electron_mass_mₑ": 4.6, "electron_masses_by_direction_mₑ": {"at 7° from [10−1]": 3.2, "along b": 4.3, "at 13° from [101]": 9.3}, "electron_density_of_states_mass_mₑ": 4.2, "effective_density_of_conduction_states_at_300_K_per_cm3": 2.1e+20, "conduction_bottom_at": "Γ", "distance_to_the_next_conduction_band_eV": 0.0, "hole_mass_mₑ": 2.8, "hole_masses_by_direction_mₑ": {"at 9° from [10−1]": 1.8, "at 11° from [101]": 3.3, "along b": 4.4}, "hole_density_of_states_mass_mₑ": 2.8, "effective_density_of_valence_states_at_300_K_per_cm3": 1.2e+20, "valence_top_at": "Γ", "distance_to_the_next_valence_band_eV": 0.07}, "ground_state": {"method": "r²SCAN+rVV10", "program": "dft", "energy_above_hull_meV_per_atom": 501, "magnetic_order": "none"}, "notes_on_the_results": {"notes": ["The remaining notes are on the crystal's structure and ground state.", "Its volume ends 7% smaller than in the measured structure from which it began. The calculation leaves out thermal and zero-point expansion."]}, "run_times": {"this_property": ["r²SCAN+rVV10 single point with band energies, 5 runs (60 atoms, 24 k-points): from 30 s (bands at 83 k-points) to 58 s (bands at 320 k-points) on 16 vCPUs, summing to 3.5 min.", "BoltzTraP2, band interpolation and Boltzmann transport (60 atoms, 8 bands, 275 irreducible k-points): 4 s on 4 vCPUs (AMD EPYC).", "Together these used 56 vCPU-minutes."]}}